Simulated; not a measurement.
{"formula": "Ag3RuBr7", "space_group": "Cm", "property": "magnetic ground state among collinear orders", "method": {"name": "r²SCAN+rVV10", "program": "dft", "known_error": "On oxides and halides that come out as metals without a U in our tests, it told rightly whether a magnet has a net moment or is an antiferromagnet in 25 of 44, and gave moments to 32 of 38 that have no magnetic order. Its competing phases and elements may have used any of our builds. Put on one zero, their energies agreed within 0.13 meV per atom in nine of ten, but about one magnetic run in fifty ended in another state."}, "notes": ["The moments are spins alone, and a site's is that within a sphere whose radius is about 0.4 of its atom's shortest bond. That holds only a third to three quarters of a 4d or 5d ion's spin.", "A label such as Ag2 counts that element's sites, in the structure's order.", "Without a U, r²SCAN+rVV10 can turn an insulating oxide or halide with moments into a metal.", "r²SCAN+rVV10 can give a metal moments that are too large, or that the real one lacks, and can choose the wrong order."], "caution": "Some of these results are doubtful; see the notes after them.", "values": {"magnetic_order": "ferromagnetic", "kind_of_order_is_decided_in_this_method": false, "net_moment_μB_per_formula_unit": 2.0, "magnetisation_T": 0.081, "site_moments_μB": {"Ag2": 0.04, "Ru": 1.24, "Br1": 0.04, "Br3": 0.06, "Br4": 0.07, "Br5": 0.05}, "spin_polarisation_at_fermi_level_percent": -82, "whole_band_gap_of_the_insulating_spin_eV": 1.35, "list_of_orders": [{"order": "spins opposed in all of the Ru–Ru pairs at 6.64 Å and none at 6.75 Å", "energy_meV_per_magnetic_atom": -1.0}, {"order": "spins opposed in none of the Ru–Ru pairs at 6.64 Å and half at 6.75 Å", "energy_meV_per_magnetic_atom": -1.0}, {"order": "parallel spins", "energy_meV_per_magnetic_atom": 0}, {"order": "spins opposed in all of the Ru–Ru pairs at 6.64 Å and all at 6.75 Å", "energy_meV_per_magnetic_atom": 5.2}]}, "structure": {"cell": {"a": 8.777, "b": 10.257, "c": 6.637, "beta": 104.59}, "sites": [["Ag", "2a", 0, 0, 0], ["Ag", "4b", 0.0146, 0.2607, 0.6132], ["Ru", "2a", 0.4761, 0, 0.0852], ["Br", "2a", 0.27, 0, 0.285], ["Br", "2a", 0.6762, 0, 0.8721], ["Br", "2a", 0.9682, 0, 0.584], ["Br", "4b", 0.1292, 0.3256, 0.3006], ["Br", "4b", 0.3286, 0.1751, 0.8544]], "relaxed_in": "r²SCAN+rVV10", "starting_structure": "a calculated one from the Alexandria database"}, "ground_state": {"method": "r²SCAN+rVV10", "program": "dft", "energy_above_hull_meV_per_atom": 59}, "notes_on_the_results": {"notes": ["By their coarse meshes of k-points, the list's energies can be several meV off.", "The polarisation is averaged over about 0.1 eV, and is negative since it favours the minority spin.", "The crystal's relaxation moved far from the starting structure.", "The magnetic order is undecided, since the lowest states are too close to rank with confidence. One of them has opposed spins and no net moment, and the values are for another.", "No state is clearly lower than this one, of those found from 11 collinear starts. The list's distances and energies, per Ru, are from rougher runs with fewer k-points, on the structure relaxed from parallel spins. With the two compared states relaxed and with the full k-points, the lowest of them lies 0.6 meV per Ru below this state, which is too little to count. The list leaves out further states, from +5.5 up.", "It is a half-metal, with its gap in the majority spin. The polarisation's average reaches an edge of that gap, so the polarisation isn't a half-metal's 100% in the other spin, and the crystal may only be near one.", "The ground state leaves out spin–orbit coupling, which is strong on Ru, and can change or remove the moments, and with them the order and any gap."]}}